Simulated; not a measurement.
{"formula": "MgCdTe2", "space_group": "Pmn2_1", "property": "phonon spectrum", "method": {"name": "harmonic phonons by finite displacements in r²SCAN+rVV10", "program": "The DFT code for the forces and phonopy 4.13 for the interpolation, with our own scripts for the force constants and sums", "known_error": "In our tests of r²SCAN on insulators without moments, the highest optical frequency at Γ, without any longitudinal shift, was typically 1.3% from the measured one (91 crystals) and the entropy at 298 K 1.2% (62), with nine in ten within about 6 and 4%, but one soft polar mode was 30% too low."}, "notes": ["The force constants are from frozen waves at 8 distinct wavevectors, on a superlattice that is at least 9 Å across.", "The LO–TO splitting is from Born charges and ε∞ found by perturbation theory with r²SCAN.", "The optical frequencies at Γ are without the shift of the longitudinal modes.", "On a superlattice under 10 Å across the displacements may be off by 5% or more, since it has few of the long waves on which they rest.", "The sums over the modes are given whether or not the crystal survives to each temperature, and leave out anharmonicity and thermal expansion.", "An instability between the calculated wavevectors could be missed, as could a weak one to a uniform strain.", "The Debye temperature is that of a Debye spectrum with the same mean frequency, and can lie far from the usual one, which rests on the sound waves.", "The dispersion's lines are in the reciprocal axes of the conventional cell, and run from Γ up to the wave that doubles the primitive cell. A point with * is interpolated, which is least sure for the lowest branches, and can make a real mode imaginary. At ζ = 0 the longitudinal modes have their shift for that direction. On a superlattice under 10 Å across, a low mode with * can be off by half or more, as one was in our test of HfVGe.", "Wavevectors q are in the reciprocal axes of the conventional cell.", "The values leave out spin–orbit coupling.", "The remaining notes are on the crystal's structure and ground state.", "The gap in r²SCAN+rVV10 is typically 20 to 30% too narrow, by our tests.", "With spin–orbit coupling a gap in r²SCAN+rVV10 is usually too narrow, so it needn't be nearer the real one than the gap without."], "structure": {"cell": {"a": 4.587, "b": 7.908, "c": 7.498}, "sites": [["Mg", "2a", 0, 0.0815, 0], ["Cd", "2a", 0, 0.4142, 0.4996], ["Te", "2a", 0, 0.0777, 0.372], ["Te", "2a", 0, 0.4134, 0.8768]], "relaxed_in": "r²SCAN+rVV10", "starting_structure": "a calculated one from the Alexandria database"}, "values": {"has_imaginary_modes": false, "highest_frequency_cm-1": 275, "optical_frequencies_at_gamma_cm-1": [29, 31, 32, 46, 51, 58, 104, 114, 124, 135, 141, 142, 142, 144, 148, 238, 242, 244, 246, 255, 260], "highest_longitudinal_frequency_at_gamma_cm-1": 275, "frequencies_at_zone_boundary_cm-1": {"q = (0, 1/2, 0)": [23, 27, 29, 35, 36, 49, 55, 57, 69, 76, 112, 117, 140, 142, 142, 143, 149, 152, 237, 242, 243, 245, 262, 274], "q = (0, 0, 1/2)": [26, 26, 26, 26, 41, 41, 42, 42, 80, 80, 119, 119, 140, 140, 142, 142, 151, 151, 241, 241, 249, 249, 270, 270], "q = (1/2, 1/2, 0)": [30, 30, 42, 42, 47, 47, 67, 67, 102, 102, 122, 122, 137, 137, 143, 143, 150, 150, 236, 236, 248, 248, 262, 262], "q = (0, 1/2, 1/2)": [32, 32, 41, 41, 44, 44, 51, 51, 87, 87, 100, 100, 142, 142, 144, 144, 152, 152, 240, 240, 245, 245, 271, 271], "q = (1/2, 0, 1/2)": [33, 33, 43, 43, 53, 53, 64, 64, 109, 109, 115, 115, 139, 139, 145, 145, 150, 150, 235, 235, 245, 245, 266, 266], "q = (1/2, 1/2, 1/2)": [33, 33, 35, 35, 46, 46, 50, 50, 115, 115, 121, 121, 141, 141, 144, 144, 146, 146, 235, 235, 248, 248, 271, 271], "q = (1/2, 0, 0)": [43, 43, 46, 46, 59, 59, 69, 69, 96, 96, 118, 118, 134, 134, 145, 145, 152, 152, 236, 236, 245, 245, 257, 257]}, "dispersion_cm-1": {"(ζ, 0, 0)": {"ζ = 0": [0, 0, 0, 29, 31, 32, 46, 51, 58, 104, 114, 124, 135, 141, 142, 144, 148, 154, 238, 242, 246, 255, 260, 266], "ζ = 1/8*": [11, 13, 27, 35, 38, 44, 52, 55, 58, 104, 112, 122, 134, 140, 142, 145, 148, 154, 239, 241, 246, 253, 258, 267], "ζ = 1/4*": [24, 26, 39, 49, 50, 53, 58, 67, 71, 106, 109, 118, 132, 138, 143, 145, 150, 154, 237, 243, 244, 250, 252, 266], "ζ = 3/8*": [36, 36, 46, 49, 58, 60, 60, 76, 83, 104, 113, 117, 133, 136, 143, 145, 152, 153, 235, 240, 245, 247, 251, 262], "ζ = 1/2": [43, 43, 46, 46, 59, 59, 69, 69, 96, 96, 118, 118, 134, 134, 145, 145, 152, 152, 236, 236, 245, 245, 257, 257]}, "(0, ζ, 0)": {"ζ = 0": [0, 0, 0, 29, 31, 32, 46, 51, 58, 104, 114, 124, 141, 141, 142, 142, 144, 152, 238, 242, 244, 255, 257, 275], "ζ = 1/8*": [7, 8, 19, 30, 32, 35, 47, 49, 59, 101, 115, 123, 140, 142, 142, 143, 144, 152, 238, 242, 244, 253, 258, 274], "ζ = 1/4*": [15, 15, 30, 33, 35, 44, 46, 48, 61, 93, 114, 121, 139, 142, 143, 143, 146, 152, 238, 242, 244, 250, 260, 274], "ζ = 3/8*": [21, 22, 30, 35, 38, 49, 50, 54, 64, 84, 112, 118, 140, 142, 142, 143, 148, 153, 237, 242, 243, 247, 262, 274], "ζ = 1/2": [23, 27, 29, 35, 36, 49, 55, 57, 69, 76, 112, 117, 140, 142, 142, 143, 149, 152, 237, 242, 243, 245, 262, 274]}, "(0, 0, ζ)": {"ζ = 0": [0, 0, 0, 29, 31, 32, 46, 52, 58, 104, 114, 124, 135, 141, 142, 144, 148, 154, 238, 244, 246, 252, 260, 269], "ζ = 1/8*": [8, 8, 21, 29, 31, 33, 46, 50, 56, 106, 112, 123, 136, 141, 142, 143, 148, 154, 238, 244, 246, 252, 262, 269], "ζ = 1/4*": [15, 16, 29, 30, 36, 38, 46, 49, 50, 105, 111, 122, 138, 140, 142, 143, 149, 153, 239, 243, 246, 252, 265, 270], "ζ = 3/8*": [22, 22, 28, 28, 39, 41, 44, 45, 63, 94, 116, 121, 139, 140, 142, 143, 150, 153, 240, 242, 247, 250, 268, 271], "ζ = 1/2": [26, 26, 26, 26, 41, 41, 42, 42, 80, 80, 119, 119, 140, 140, 142, 142, 151, 151, 241, 241, 249, 249, 270, 270]}}, "density_of_states": {"bin_width_cm-1": 20, "percent_of_modes": [1, 13, 16, 5, 3, 10, 6, 20, 0, 0, 0, 7, 12, 7]}, "mean_frequency_cm-1": 130, "mean_frequency_by_element_cm-1": {"Mg": 227, "Cd": 95, "Te": 100}, "debye_temperature_of_the_mean_frequency_K": 250, "widest_gap_cm-1": 80, "branch_groups": [{"branches": 12, "range_cm-1": [0, 124], "kinetic_energy_percent": {"Te": 67, "Cd": 27}}, {"branches": 6, "range_cm-1": [131, 154], "kinetic_energy_percent": {"Te": 53, "Cd": 46}}, {"branches": 6, "range_cm-1": [234, 275], "kinetic_energy_percent": {"Mg": 88, "Te": 12}}], "zero_point_energy_meV_per_atom": 24.2, "vibrational_free_energy_meV_per_atom": {"50 K": 22, "100 K": 15, "200 K": -13, "298 K": -52, "600 K": -216, "1000 K": -494}, "vibrational_entropy_J_per_K_mol_atoms": {"50 K": 9.0, "100 K": 19.3, "200 K": 33.7, "298 K": 43.0, "600 K": 60.0, "1000 K": 72.7}, "isochoric_heat_capacity_J_per_K_mol_atoms": {"50 K": 11.4, "100 K": 18.2, "200 K": 22.7, "298 K": 23.9, "600 K": 24.7, "1000 K": 24.8}, "isochoric_specific_heat_at_298_K_J_per_g_K": 0.244, "mean_on_site_force_constant_N_per_m": {"Mg": 80, "Cd": 77, "Te": 99}, "rms_displacement_along_one_axis_at_298_K_Å": {"Mg": 0.153, "Cd": 0.164, "Te": 0.142}, "rms_displacement_along_one_axis_at_0_K_Å": {"Mg": 0.064, "Cd": 0.049, "Te": 0.044}, "rms_displacement_by_axis_at_298_K_Å": {"Mg": {"a": 0.153, "b": 0.154, "c": 0.152}, "Cd": {"a": 0.162, "b": 0.166, "c": 0.163}, "Te": {"a": 0.14, "b": 0.146, "c": 0.139}}}, "ground_state": {"method": "r²SCAN+rVV10", "program": "dft", "energy_above_hull_meV_per_atom": 3, "magnetic_order": "none"}, "notes_on_the_results": {"notes": ["The zone's boundary is listed only where a wave doubles the cell. The softest mode there has 50% of its kinetic energy on Cd and 50% on Te, and moves the atoms mostly along a."]}, "run_times": {"this_property": ["r²SCAN+rVV10 single point (8 atoms, 96 k-points): 41 s on 4 vCPUs (AMD EPYC).", "r²SCAN+rVV10 single point, 64 runs: from 10 s (8 atoms, 96 k-points) to 25 s (16 atoms, 48 k-points) on 16 vCPUs (AMD EPYC), summing to 20 min.", "r²SCAN DFPT permittivity and Born charges with their ground state (8 atoms, 54 k-points, further k-points of its own for the field's response): 40 s on 16 vCPUs (AMD EPYC).", "phonopy, phonon spectrum and thermal properties from given force constants (8 atoms): 2 s on 4 vCPUs (Intel Xeon).", "phonopy, phonon density of states from given force constants (8 atoms): 2 s on 4 vCPUs (Intel Xeon).", "phonopy, phonon dispersion from given force constants (8 atoms): 1 s on 4 vCPUs (Intel Xeon).", "Together these used 5.6 vCPU-hours."]}}